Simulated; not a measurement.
{"formula": "TaP2NCl12", "space_group": "C2/c", "property": "Bader charges", "method": {"name": "r²SCAN+rVV10, with Bader's analysis of the density", "program": "our DFT code", "known_error": "In our tests on over 100 crystals, our DFT code's and VASP's mean charges of an element differed by 0.01 e in the median, and by about 0.3 e at most, in perchlorates, where our DFT code's match a calculation with all the electrons."}, "notes": ["A Bader charge is not an oxidation state: in a salt it's usually smaller, and in an alloy it also counts how the atoms share the space.", "Our own script averages the atoms' charges, and gives any maximum of the density on a bond between two like atoms of a non-metal or metalloid to those atoms.", "The values leave out spin–orbit coupling.", "The remaining notes are on the crystal's structure and ground state.", "In a crystal of molecules, the gap in r²SCAN+rVV10 was typically 35 to 45% narrower than by G₀W₀ in our tests."], "structure": {"cell": {"a": 13.353, "b": 8.493, "c": 14.904, "beta": 104.41}, "sites": [["Ta", "4a", 0, 0, 0], ["P", "8f", 0.1135, 0.4224, 0.2711], ["N", "4e", 0, 0.3637, 0.25], ["Cl", "8f", 0.0407, 0.2708, 0.5068], ["Cl", "8f", 0.0725, 0.0186, 0.1606], ["Cl", "8f", 0.1323, 0.3642, 0.8258], ["Cl", "8f", 0.1628, 0.061, 0.9728], ["Cl", "8f", 0.1679, 0.4286, 0.1598], ["Cl", "8f", 0.2046, 0.2794, 0.3575]], "relaxed_in": "r²SCAN+rVV10", "starting_structure": "a measured one from the Crystallography Open Database"}, "values": {"mean_charges_e": {"Ta": 2.63, "P": 3.21, "N": -2.12, "Cl": -0.58}, "mean_basin_volumes_Å3": {"Ta": 10.7, "P": 5.0, "N": 17.7, "Cl": 30.7}}, "ground_state": {"method": "r²SCAN+rVV10", "program": "our DFT code", "energy_above_hull_meV_per_atom": 0, "magnetic_order": "none"}, "run_times": {"this_property": ["Our DFT code, r²SCAN+rVV10 single point with Bader charges (32 atoms, 64 k-points): 34 s on 16 vCPUs (AMD EPYC)."]}}